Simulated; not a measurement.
{"title": "H₂O breaking the last Si–O back bond of (*O)Si(OH)₃, on amorphous SiO₂ with 4.1 OH per nm² (after 2 H₂O), at site 3", "sort": "cleavage of the last back bond", "process": "chemical etching, by neutral molecules or atoms in a vacuum, with no ions, light or solvent", "equation": "(*O)Si(OH)₃ + H₂O(g) → *OH + Si(OH)₄(g)", "notation": "A star marks an atom that is bound to the rest of the solid, a dot a dangling bond, and (g) one molecule or atom in the gas.", "surface": "amorphous SiO₂ with 4.1 OH per nm². The surface had already been through (*O)₃Si(OH) + H₂O(g) → (*O)₂Si(OH)₂ + *OH. Then came (*O)₂Si(OH)₂ + H₂O(g) → (*O)Si(OH)₃ + *OH. Each earlier step gave the lowest such product that a search found, whatever its barrier. The values are those of this slab's site 3 alone, and a glass's other sites can differ widely, even with the same formula.", "molecules": ["H₂O, water"], "series": [{"series": "A molecule breaks one of a surface atom's bonds (the etchant: H₂O; the surface: amorphous SiO₂ with 4.1 OH per nm²; the site: 3; the bond: to *O (a back bond); the atom's end groups: (OH)₃; the atom's bonds to the solid: 1; the earlier steps: 2 × H₂O)", "what_changes": "the proton's relay", "here": "none"}, {"series": "A molecule breaks one of a surface atom's bonds (the etchant: H₂O; the proton's relay: none; the atom's end groups: (OH)₃; the atom's bonds to the solid: 1; the earlier steps: 2 × H₂O; the kind of bond: one to the solid)", "what_changes": "the surface and its site", "here": "amorphous SiO₂ with 4.1 OH per nm²; site 3; (*O)Si(OH)₃; bond to *O (a back bond)"}, {"series": "A molecule breaks one of a surface atom's bonds (the etchant: H₂O; the proton's relay: none; the surface: amorphous SiO₂ with 4.1 OH per nm²; the site: 3; the atom's end groups at first: (OH); the kind of bond: one to the solid; the earlier steps' gas: H₂O)", "what_changes": "the number of earlier steps on that atom", "here": "2, (*O)Si(OH)₃, bond to *O (a back bond)"}], "method": {"slab": "The slab was cut from a glass that the learned potential PET-MAD-S 1.6 quenched from the melt, and that r²SCAN+rVV10 relaxed to zero stress. Its lower part is held, and the cut bonds there are capped with H or OH. That potential chose which silanols to condense, and annealed the top, and r²SCAN+rVV10 then chose among several forms. For this record DFT relaxed all but the 34 held atoms of the slab's 107 (Si₂₉H₁₆O₆₂), in a periodic cell of 12.05 by 12.04 Å at 91° (1.45 nm²) that is 27.5 Å high. The cell's sides and the held atoms' places were set beforehand, with our DFT code, another plane-wave PAW code.", "dft": "Plane-wave PAW DFT in VASP 6.6.1, with a cutoff of 500 eV, the Γ point alone, Gaussian smearing of 0.01 eV and a dipole correction. Each gas is one molecule in a box, at the same cutoff. The PAW datasets are VASP's H_GW, O_GW_new and Si, whose projectors are applied in real space on slabs. Structures were converged on r²SCAN+rVV10's own forces, to 0.03 eV/Å unless a doubt says otherwise, by our optimiser, in which a learned potential only chooses the next point. Each energy is then a single point from a fresh start, with its total moment held at a whole number. Where a closed shell on a slab had orbitals that polarise easily, or a narrow gap, a start with opposed moments was tried too, and a triplet if that won, if the gap was narrow or, in r²SCAN+rVV10, if one atom had filled and empty levels close together. A molecule with a small gap was tried at other total moments. Other methods began from r²SCAN+rVV10's moments, and on a slab kept an open shell's total. The lowest state is given, and that search can miss a lower one. The values in HSE06-D3(BJ), rev-vdW-DF2 and RPBE are such single points on r²SCAN+rVV10's structures, and not those methods' own minima or saddles. RPBE has no dispersion term, so can put a state that dispersion binds, as it does a large adsorbed molecule, far too high. Short launches in RPBE start each run, seed its spins, and print the charges of r²SCAN+rVV10's orbitals, which they then hold still. Their energies and forces, of which VASP can warn, aren't used. HSE06's exact exchange is on VASP's coarser grid (PRECFOCK = Fast), which by an estimate puts about 1% of such cases off by 0.02 to 0.05 eV, or over 10% of a small value.", "search": "Paths were searched with the potential PET-MAD (PET-MAD-S 1.6, learned from r²SCAN without spin), with D3(BJ) added. From 1 choice of reacting atoms it relaxed 179 poses with the bonds half made, tried to climb from 26 of them to saddles, and drove the bonds from 16 other starts, and found 40 paths, repeats included. 9 of the lowest paths were then tried in DFT. The record gives one that runs downhill from the gas if there is one, and otherwise the lowest, preferring those without side reactions. Each saddle has a negative curvature in DFT, and was followed down on both sides. A lower path, or another reaction altogether, may exist. Any barrier between the gas and the path's start wasn't searched for in DFT. Beside those counts, a second search from 40 new starts, with another learned potential, offered DFT two further paths. The lowest product was also sought by a second search, from new starts.", "clusters": "A value “on a cluster” is the slab's in HSE06-D3(BJ), plus the named method's less HSE06-D3(BJ)'s on H8O5Si2, which is cut from each structure around the reacting atoms, with H on its 3 cut bonds. A gas is its own cluster. Those runs are PySCF's, all-electron and scalar-relativistic (X2C), with density fitting and no counterpoise correction. The functionals are in x2c-TZVPPall with added diffuse functions, and the VV10 and rVV10 terms are evaluated on densities that were converged without them. CCSD(T) is on restricted Hartree–Fock orbitals in x2c-TZVPPall, with a frozen core, and without the empty natural orbitals that MP2 and HSE06 hardly fill. MP2 adds those orbitals and the step to x2c-QZVPPall with diffuse functions, without extrapolating. Whatever the cluster leaves out, such as most of a molecule's binding by dispersion, stays the hybrid's. As a test of the cut, the change from r²SCAN+rVV10 to HSE06-D3(BJ) in the barrier differs by 0.02 eV between cluster and slab, or 2% of that value. In six steps of deposition, ωB97M-V's values on a cluster lay a mean 0.07 eV (6%) from its values on the whole slab in our DFT code, mostly binding more, and 0.19 eV (25%) for one adsorption.", "zero_point_terms": "They are harmonic, from the vibrations of 12 atoms at and around the reacting bonds, with all the others held. DFT's are from central differences of 0.03 Å, which soften the turning of an X–H, so that a free H₂'s or HF's reads up to about 200i cm⁻¹. "}, "known_errors": ["Where 17 saddles from the same search were set against experiments, mostly for small molecules on silicon and metals, r²SCAN+rVV10's energy from the gas was off by 0.38 eV on average (70% of their mean size), and too low in 16. Against seven measured activation energies of eliminations from silanes, halodisilanes and germanes in the gas, r²SCAN+rVV10 with zero-point terms was off by 0.18 eV on average (8%), and missed our mark on the changes between like reactions (0.28 eV off, or about 100% of their mean size). On those molecules ωB97M-V (7%) and CCSD(T) (5%) met our marks. The highest step of one atom's removal didn't predict the measured activation energies of eight whole etches of Si and SiO₂, and missed our mark. Three of those, all by halogens or their atoms, had a stage for which no path to a stable product was found, and the other five were off by 0.8 eV on average (about 80%). These checks, and any counts of repeated searches, are from calculations in our DFT code, another code. The quickest 26 of 28 steps that were searched afresh in both codes had the same sort of outcome, though in one a search found only a part of the path. Their r²SCAN+rVV10 barriers and other energies differed by a mean 0.018 eV (under 2%), and by at most 0.05 eV but for two reaction energies (0.13 and 0.28 eV), whose searches probably found different products. The other 2 weren't compared.", "In a random 44 steps with a whole barrier, a harder search from another seed moved that by a mean 0.04 eV (3%), and lowered no highest saddle by over 0.05 eV, but in two it found only a barrier 0.3 or 0.5 eV (5 or 48%) higher. Of eight with a partial or stray path, it lowered one by 1.05 eV (75% of those barriers' mean). Of 11 with no barrier, it gave a saddle in one. ", "Energies are electronic ones, extrapolated to no smearing, with no zero-point, thermal or entropy terms and no spin–orbit coupling. They hold for this slab and coverage, and the slab's size wasn't varied for this case.", "A surface that earlier steps prepared may not be in its lowest form. "], "doubts": ["This is one patch of 1.5 nm² of one glass, whose sites differ from each other and from other patches'. It has strained small rings, and hollows about 5 Å deep.", "Some of these results are doubtful; see the notes after them."], "reacting_bonds": {"mechanism_searched": "The reacting Si atom gains OH, and the O atom from which it parts gains H.", "site_and_mechanism": "directly", "bonds_to_form": ["Si79–O108", "O70–H109"], "bonds_to_break": ["O108–H109", "Si79–O70"]}, "outcome": "One saddle was found on the path.", "values": [{"quantity": "barrier", "definition": "The energy of the saddle less that of the adsorbed complex. The path itself starts 1.15 eV above the latter, and no barrier between those two was calculated.", "eV": {"r²SCAN+rVV10": 1.61, "CCSD(T) on a cluster": 1.79, "HSE06-D3(BJ)": 1.68, "rev-vdW-DF2": 1.59, "RPBE": 1.86, "ωB97M-V on a cluster": 1.7}, "agreement": "The slab's 3 methods with dispersion span 0.09 eV, or 6% of r²SCAN+rVV10's value.", "zero_point_term_to_add_eV": {"r²SCAN+rVV10": -0.08}}, {"quantity": "saddle's energy from the gas", "definition": "The energy of the saddle less that of the reactants apart. It's negative where the saddle lies below the gas's level.", "eV": {"r²SCAN+rVV10": 0.9, "CCSD(T) on a cluster": 1.17, "HSE06-D3(BJ)": 1.02, "rev-vdW-DF2": 0.94, "RPBE": 1.57, "ωB97M-V on a cluster": 1.07}, "agreement": "The slab's 3 methods with dispersion agree on the sign, and span 0.12 eV, or 13% of r²SCAN+rVV10's value. RPBE, without dispersion, has the same sign as r²SCAN+rVV10.", "zero_point_term_to_add_eV": {"r²SCAN+rVV10": 0.03}}, {"quantity": "reverse barrier", "definition": "The energy of the saddle less that of the path's end.", "eV": {"r²SCAN+rVV10": 1.03, "CCSD(T) on a cluster": 1.1, "HSE06-D3(BJ)": 1.03, "rev-vdW-DF2": 0.96, "RPBE": 0.98, "ωB97M-V on a cluster": 1.03}, "agreement": "The slab's 3 methods with dispersion span 0.07 eV, or 7% of r²SCAN+rVV10's value.", "zero_point_term_to_add_eV": {"r²SCAN+rVV10": -0.09}}, {"quantity": "adsorption energy", "definition": "The energy of the adsorbed complex less that of the reactants apart. It's negative where the gas binds, before it reacts. Only places near the reacting sites were searched.", "eV": {"r²SCAN+rVV10": -0.71, "CCSD(T) on a cluster": -0.62, "HSE06-D3(BJ)": -0.65, "rev-vdW-DF2": -0.65, "RPBE": -0.29, "ωB97M-V on a cluster": -0.64}, "agreement": "The slab's 3 methods with dispersion agree on the sign, and span 0.06 eV, or 8% of r²SCAN+rVV10's value. RPBE, without dispersion, has the same sign as r²SCAN+rVV10.", "zero_point_term_to_add_eV": {"r²SCAN+rVV10": 0.1}}, {"quantity": "reaction energy", "definition": "The energy of the products apart less that of the reactants apart. It's negative where the step releases energy. The surface after was relaxed from this path's end, and may not be in its lowest form.", "eV": {"r²SCAN+rVV10": 0.79, "CCSD(T) on a cluster": 0.82, "HSE06-D3(BJ)": 0.8, "rev-vdW-DF2": 0.7, "RPBE": 0.09, "ωB97M-V on a cluster": 0.8}, "agreement": "The slab's 3 methods with dispersion agree on the sign, and span 0.10 eV, or 13% of r²SCAN+rVV10's value. RPBE, without dispersion, has the same sign as r²SCAN+rVV10.", "zero_point_term_to_add_eV": {"r²SCAN+rVV10": 0.0}}, {"quantity": "reaction energy before anything leaves", "definition": "The energy of the path's end less that of the reactants apart.", "eV": {"r²SCAN+rVV10": -0.13, "CCSD(T) on a cluster": 0.07, "HSE06-D3(BJ)": -0.01, "rev-vdW-DF2": -0.02, "RPBE": 0.59, "ωB97M-V on a cluster": 0.03}, "agreement": "The slab's 3 methods with dispersion agree on the sign, and span 0.12 eV, or 92% of r²SCAN+rVV10's value. RPBE, without dispersion, has the opposite sign to r²SCAN+rVV10. CCSD(T) on a cluster has the opposite sign to r²SCAN+rVV10. ωB97M-V on a cluster has the opposite sign to r²SCAN+rVV10.", "zero_point_term_to_add_eV": {"r²SCAN+rVV10": 0.12}}, {"quantity": "desorption energy of what leaves", "definition": "The energy of the products apart less that of the path's end. It includes the surface's relaxation afterwards, and no barrier to it was searched for.", "eV": {"r²SCAN+rVV10": 0.92, "CCSD(T) on a cluster": 0.75, "HSE06-D3(BJ)": 0.8, "rev-vdW-DF2": 0.73, "RPBE": -0.5, "ωB97M-V on a cluster": 0.77}, "agreement": "The slab's 3 methods with dispersion agree on the sign, and span 0.19 eV, or 21% of r²SCAN+rVV10's value. RPBE, without dispersion, has the opposite sign to r²SCAN+rVV10.", "zero_point_term_to_add_eV": {"r²SCAN+rVV10": -0.11}}], "rate_constants": {"about": "log₁₀ of rates in s⁻¹ over one saddle at one site, by harmonic transition-state theory. Each takes its method's energies, and r²SCAN+rVV10's quantum vibrations of the atoms that the zero-point terms cover, with those under 50 cm⁻¹ raised to that. The spread is that of the methods with dispersion. It isn't the whole error, since tunnelling, other paths, anharmonic motion and the other atoms' entropy are left out. None is given where a barrier is too low for the theory, or from a molecule that the method binds by under 3kT. They haven't been checked against measurements, and aren't rates of growth or etching.", "tables": [{"of": "From the gas over the saddle. It's for a free site and an ideal gas at 1 Torr, and holds while adsorbed molecules mostly desorb again. None is given where they would mostly fill the site.", "rates": [{"celsius": 25, "log10_per_second": {"r²SCAN+rVV10": null, "CCSD(T) on a cluster": -18.1, "HSE06-D3(BJ)": -15.7, "rev-vdW-DF2": -14.2, "RPBE": -24.9, "ωB97M-V on a cluster": -16.4}}, {"celsius": 250, "log10_per_second": {"r²SCAN+rVV10": -7.2, "CCSD(T) on a cluster": -9.7, "HSE06-D3(BJ)": -8.4, "rev-vdW-DF2": -7.5, "RPBE": -13.6, "ωB97M-V on a cluster": -8.8}, "spread_in_decades": 2.5}, {"celsius": 600, "log10_per_second": {"r²SCAN+rVV10": -3.7, "CCSD(T) on a cluster": -5.2, "HSE06-D3(BJ)": -4.4, "rev-vdW-DF2": -3.9, "RPBE": -7.5, "ωB97M-V on a cluster": -4.6}, "spread_in_decades": 1.5}]}, {"of": "From the adsorbed complex over the saddle. The molecule can desorb instead, so this doesn't rank gases by how readily they react.", "rates": [{"celsius": 25, "log10_per_second": {"r²SCAN+rVV10": -13.9, "CCSD(T) on a cluster": -16.9, "HSE06-D3(BJ)": -15.1, "rev-vdW-DF2": -13.5, "RPBE": -18.1, "ωB97M-V on a cluster": -15.5}, "spread_in_decades": 3.4}, {"celsius": 250, "log10_per_second": {"r²SCAN+rVV10": -2.9, "CCSD(T) on a cluster": -4.6, "HSE06-D3(BJ)": -3.6, "rev-vdW-DF2": -2.7, "RPBE": -5.3, "ωB97M-V on a cluster": -3.8}, "spread_in_decades": 1.9}, {"celsius": 600, "log10_per_second": {"r²SCAN+rVV10": 2.9, "CCSD(T) on a cluster": 1.9, "HSE06-D3(BJ)": 2.5, "rev-vdW-DF2": 3.0, "RPBE": null, "ωB97M-V on a cluster": 2.4}, "spread_in_decades": 1.1}]}, {"of": "Backwards from the path's end over the saddle. The molecule can desorb instead, so this doesn't rank gases by how readily they react.", "rates": [{"celsius": 25, "log10_per_second": {"r²SCAN+rVV10": -3.7, "CCSD(T) on a cluster": -4.9, "HSE06-D3(BJ)": -3.7, "rev-vdW-DF2": -2.5, "RPBE": null, "ωB97M-V on a cluster": -3.8}, "spread_in_decades": 2.4}, {"celsius": 250, "log10_per_second": {"r²SCAN+rVV10": 3.2, "CCSD(T) on a cluster": 2.6, "HSE06-D3(BJ)": 3.2, "rev-vdW-DF2": 3.9, "RPBE": null, "ωB97M-V on a cluster": 3.2}, "spread_in_decades": 1.3}, {"celsius": 600, "log10_per_second": {"r²SCAN+rVV10": 6.9, "CCSD(T) on a cluster": 6.5, "HSE06-D3(BJ)": 6.9, "rev-vdW-DF2": 7.4, "RPBE": null, "ωB97M-V on a cluster": 6.9}, "spread_in_decades": 0.9}]}]}, "notes": ["A separate search over sites and conformers found no product of this equation alone that lies more than 0.05 eV below this path's."], "states": {"about": "All of these are r²SCAN+rVV10's, unless a key names another method. An atom's number is its place in the cell, and a bonded neighbour is any atom within about 1.3 times the sum of the covalent radii, which at a saddle can be a mere contact. Energies count from the surface before the step, with any arriving gas far away. An imaginary wavenumber is from DFT's curvature along a direction that the optimiser's model gave, so its size is roughly a lower limit. Stiff vibrations are the harmonic ones above 1300 cm⁻¹, of the atoms around the reacting bonds alone. A slab's gap and edges are those of the whole thin slab at its k-points, surface states and underside included, so they aren't the material's own. Where a molecule has no bound empty level, its LUMO is a state of its box. The dipole is the whole cell's, and is positive where its positive end is on top. Bader's charges are from VASP's smooth valence density, in basins that critic2 found, and in tests lay up to 0.23 e from those of our DFT code (about 6% of Si's, and 10% of H's). ", "in_order": [{"state": "the surface before the step", "is": "a minimum", "lengths_Å": {"Si79–O70": 1.63}, "stiff_vibrations_per_cm": [3558, 3768, 3845], "bonded_neighbours_Å": {"O70": "Si79 1.63, Si72 1.64", "Si79": "O100 1.62, O102 1.63, O70 1.63, O105 1.63"}, "bader_charges_e": {"O70": -1.63, "Si79": 3.22}, "gap_eV": {"r²SCAN+rVV10": 6.25, "HSE06-D3(BJ)": 7.37}, "band_edges_from_the_vacuum_eV": {"r²SCAN+rVV10": {"highest_filled": -7.85, "lowest_empty": -1.6}, "HSE06-D3(BJ)": {"highest_filled": -8.79, "lowest_empty": -1.41}}, "dipole_e_Å": -0.26, "angles_deg": {"Si79–O70–Si72": 128}}, {"state": "the arriving gas", "is": "a molecule of H₂O", "lengths_Å": {"O108–H109": 0.96}, "stiff_vibrations_per_cm": [1629, 3778, 3882], "bonded_neighbours_Å": {"O108": "H109 0.96, H110 0.96", "H109": "O108 0.96"}, "bader_charges_e": {"O108": -1.25, "H109": 0.62}, "homo_lumo_gap_eV": {"r²SCAN+rVV10": 7.19, "HSE06-D3(BJ)": 7.95}}, {"state": "the adsorbed complex", "is": "a minimum off the path, the lowest that was found with the gas whole, which may lie at another site", "energy_eV": -0.71, "lengths_Å": {"O108–H109": 0.97, "O108–H93": 1.8, "H109–O96": 1.89}, "stiff_vibrations_per_cm": [1675, 3604, 3605, 3680, 3762, 3823], "bonded_neighbours_Å": {"H93": "O92 0.99", "O96": "H97 0.97, Si72 1.62", "O108": "H110 0.97, H109 0.97", "H109": "O108 0.97"}, "bader_charges_e": {"H93": 0.74, "O96": -1.48, "O108": -1.31, "H109": 0.66, "sum over the atoms from the gas": 0.0}, "gap_eV": {"r²SCAN+rVV10": 6.03, "HSE06-D3(BJ)": 7.21}, "dipole_e_Å": -0.66}, {"state": "the path's start", "is": "a minimum", "energy_eV": 0.45, "lengths_Å": {"Si79–O108": 1.81, "O70–H109": 2.2, "O108–H109": 0.97, "Si79–O70": 1.71}}, {"state": "the saddle", "is": "a saddle", "energy_eV": 0.9, "lengths_Å": {"Si79–O108": 1.74, "O70–H109": 1.26, "O108–H109": 1.15, "Si79–O70": 2.0}, "angles_deg": {"H109–O108–Si79": 85, "O70–Si79–O108": 72, "O108–H109–O70": 132, "Si79–O70–H109": 71}, "imaginary_wavenumber_per_cm": 820, "stiff_vibrations_per_cm": [1302, 1990, 3243, 3775, 3800, 3826], "bonded_neighbours_Å": {"O70": "Si72 1.62, Si79 2.00", "Si79": "O105 1.63, O102 1.66, O100 1.70, O108 1.74, O70 2.00", "O108": "H110 0.99, H109 1.15, Si79 1.74", "H109": "O108 1.15"}, "bader_charges_e": {"O70": -1.55, "Si79": 3.22, "O108": -1.45, "H109": 0.66}, "gap_eV": {"r²SCAN+rVV10": 6.08, "HSE06-D3(BJ)": 7.19}, "dipole_e_Å": -0.3}, {"state": "the path's end", "is": "a minimum", "energy_eV": -0.13, "lengths_Å": {"Si79–O108": 1.65, "O70–H109": 1.0, "O108–H109": 1.56, "Si79–O70": 3.4}, "stiff_vibrations_per_cm": [3126, 3492, 3585, 3716, 3792], "bonded_neighbours_Å": {"O70": "H109 1.00, Si72 1.63", "Si79": "O105 1.60, O102 1.64, O100 1.64, O108 1.65", "O108": "H110 0.97, Si79 1.65", "H109": "O70 1.00"}, "bader_charges_e": {"O70": -1.52, "Si79": 3.22, "O108": -1.5, "H109": 0.71}, "gap_eV": {"r²SCAN+rVV10": 6.39, "HSE06-D3(BJ)": 7.46}, "dipole_e_Å": -0.33}, {"state": "the surface after the step", "is": "a minimum", "lengths_Å": {"O70–H109": 0.97}, "stiff_vibrations_per_cm": [3722], "bonded_neighbours_Å": {"O70": "H109 0.97, Si72 1.63", "H109": "O70 0.97"}, "bader_charges_e": {"O70": -1.5, "H109": 0.69}, "gap_eV": {"r²SCAN+rVV10": 6.23, "HSE06-D3(BJ)": 7.34}, "band_edges_from_the_vacuum_eV": {"r²SCAN+rVV10": {"highest_filled": -7.95, "lowest_empty": -1.71}, "HSE06-D3(BJ)": {"highest_filled": -8.91, "lowest_empty": -1.57}}, "dipole_e_Å": -0.35}, {"state": "the leaving gas", "is": "a molecule of SiH₄O₄", "lengths_Å": {"Si79–O108": 1.63}, "stiff_vibrations_per_cm": [3855, 3858, 3861, 3863], "bonded_neighbours_Å": {"Si79": "O102 1.63, O100 1.63, O105 1.63, O108 1.63", "O108": "H110 0.96, Si79 1.63"}, "bader_charges_e": {"Si79": 3.22, "O108": -1.47}, "homo_lumo_gap_eV": {"r²SCAN+rVV10": 7.21, "HSE06-D3(BJ)": 7.94}}]}, "structures": {"about": "Positions in Å of the reacting groups and the atoms that hold them, with the vacuum along +z. The minima and saddles are r²SCAN+rVV10's. The slab is periodic in its plane, so two bonded atoms may be printed a cell apart.", "the path's start": "O70 9.15 6.79 15.34; Si72 8.38 5.58 14.61; Si79 8.74 8.20 16.23; O100 8.41 9.78 16.86; H101 9.14 10.19 17.33; O102 7.19 7.68 16.54; H104 6.68 8.31 17.06; O105 10.02 7.99 17.28; H107 10.33 7.08 17.26; O108 8.99 9.03 14.64; H109 9.16 8.44 13.89; H110 8.30 9.76 14.43", "the saddle": "O70 9.20 6.97 15.21; Si72 8.47 5.66 14.60; Si79 8.70 8.45 16.46; O100 8.21 9.91 17.17; H101 8.91 10.42 17.58; O102 7.21 7.75 16.58; H104 6.61 8.28 17.12; O105 9.94 8.09 17.45; H107 10.53 7.40 17.12; O108 9.19 9.15 14.94; H109 9.29 8.06 14.59; H110 8.52 9.77 14.55", "the path's end": "O70 9.98 6.74 14.56; Si72 8.74 5.69 14.49; Si79 8.90 9.17 16.68; O100 8.76 10.75 17.09; H101 9.54 11.31 17.01; O102 7.48 8.43 17.03; H104 6.70 8.89 16.71; O105 10.05 8.35 17.43; H107 10.89 8.22 16.95; O108 9.19 9.09 15.06; H109 9.73 7.70 14.62; H110 8.58 9.64 14.53"}, "notes_on_the_results": {"doubts": ["The path's start lies 1.15 eV above the adsorbed complex. No path up to it was converged, so a higher saddle may lie there."]}, "run_times": ["search for the lowest product with the learned potential PET-MAD and D3(BJ), 3 runs (104 to 110 atoms): 584 to 716 s each on 16 vCPUs (AMD EPYC).", "relaxations with the learned potential PET-MAD and D3(BJ) (107 atoms): 1,142 s on 8 vCPUs (AMD EPYC).", "search for the step's paths with the learned potential PET-MAD and D3(BJ) (110 atoms): 4,361 s on 16 vCPUs (AMD EPYC).", "starts for a second search with the learned potential PET-MAD and D3(BJ) (110 atoms): 548 s on 8 vCPUs (AMD EPYC).", "searches for saddles and their ends with a learned potential, and not DFT (110 atoms): 49 s on one shared H100.", "single points on a second search's paths with the learned potential PET-MAD and D3(BJ) (110 atoms): 342 s on 4 vCPUs (AMD EPYC).", "first guesses at the step's saddles with the learned potential PET-MAD and D3(BJ) (110 atoms): 574 s on 16 vCPUs (AMD EPYC).", "relaxations with a learned potential, and not DFT (101 atoms): 29 s on one shared H100.", "checks of the proposed structures with the learned potential PET-MAD and D3(BJ) (110 atoms): 67 s on 8 vCPUs (Intel Xeon).", "single points of a molecule or a capped cluster in HSE06-D3(BJ), ωB97M-V, r²SCAN+rVV10, in a triple-zeta basis, in PySCF, 7 runs (3 to 15 atoms): 12 to 102 s each on 8 vCPUs (AMD EPYC, Intel Xeon).", "CCSD(T) of a molecule or a capped cluster in a triple-zeta basis, with MP2 in a quadruple-zeta one, in PySCF, 4 runs (3 to 12 atoms): 6 to 108 s each on 8 vCPUs (AMD EPYC, Intel Xeon).", "CCSD(T) of a molecule or a capped cluster in a triple-zeta basis, with MP2 in a quadruple-zeta one, in PySCF, 3 runs (15 atoms): 213 to 241 s each on 16 vCPUs (AMD EPYC, Intel Xeon)."]}